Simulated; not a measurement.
{"formula": "Co4SnS8", "space_group": "F-43m", "property": "phonon spectrum", "method": {"name": "harmonic phonons by finite displacements in r²SCAN", "program": "The DFT code for the forces and phonopy 4.13 for the interpolation, with our own scripts for the force constants and sums", "known_error": "In our tests of r²SCAN on insulators without moments, the highest optical frequency at Γ, without any longitudinal shift, was typically 1.3% from the measured one (91 crystals) and the entropy at 298 K 1.2% (62), with nine in ten within about 6 and 4%, but one soft polar mode was 30% too low."}, "notes": ["The force constants are from frozen waves at 3 distinct wavevectors, on a superlattice that is at least 13 Å across.", "The LO–TO splitting is from Born charges and ε∞ found by perturbation theory with r²SCAN.", "The sums over the modes are given whether or not the crystal survives to each temperature, and leave out anharmonicity and thermal expansion.", "An instability between the calculated wavevectors could be missed, as could a weak one to a uniform strain.", "The Debye temperature is that of a Debye spectrum with the same mean frequency, and can lie far from the usual one, which rests on the sound waves.", "The dispersion's lines are in the reciprocal axes of the conventional cell, and run from Γ up to the wave that doubles the primitive cell. A point with * is interpolated, which is least sure for the lowest branches, and can make a real mode imaginary. At ζ = 0 the longitudinal modes have their shift for that direction.", "The values leave out spin–orbit coupling."], "structure": {"cell": {"a": 9.742}, "sites": [["Co", "16e", 0.3808, 0.3808, 0.3808], ["Sn", "4a", 0, 0, 0], ["S", "16e", 0.1429, 0.1429, 0.1429], ["S", "16e", 0.6075, 0.6075, 0.6075]], "relaxed_in": "r²SCAN", "starting_structure": "a calculated one from the Alexandria database"}, "values": {"has_imaginary_modes": false, "highest_frequency_cm-1": 432, "optical_frequencies_at_gamma_cm-1": [119, 119, 119, 149, 149, 149, 218, 218, 218, 225, 225, 225, 238, 238, 266, 266, 299, 299, 299, 315, 335, 338, 338, 340, 340, 340, 344, 344, 344, 360, 360, 360, 386, 386, 386, 415], "frequencies_at_zone_boundary_cm-1": {"L": [64, 64, 102, 102, 132, 134, 136, 166, 166, 194, 194, 198, 233, 233, 237, 249, 249, 259, 259, 270, 297, 297, 324, 332, 332, 334, 334, 336, 336, 343, 345, 345, 362, 362, 363, 368, 384, 384, 429], "X": [96, 96, 97, 97, 128, 144, 161, 161, 174, 184, 184, 193, 206, 237, 251, 251, 257, 257, 259, 261, 294, 294, 329, 330, 330, 335, 335, 336, 336, 339, 341, 341, 360, 364, 364, 364, 381, 381, 432]}, "dispersion_cm-1": {"(ζ, 0, 0)": {"ζ = 0": [0, 0, 0, 119, 119, 120, 149, 149, 149, 218, 218, 218, 225, 225, 225, 238, 238, 266, 266, 299, 299, 303, 315, 335, 338, 338, 340, 340, 340, 344, 344, 344, 360, 360, 361, 386, 386, 387, 415], "ζ = 1/2*": [56, 56, 85, 116, 116, 126, 150, 150, 160, 202, 202, 213, 214, 236, 239, 239, 249, 262, 264, 278, 297, 297, 328, 330, 335, 335, 335, 336, 342, 342, 343, 343, 360, 362, 362, 375, 384, 384, 426], "ζ = 1": [96, 96, 97, 97, 128, 144, 161, 161, 174, 184, 184, 193, 206, 237, 251, 251, 257, 257, 259, 261, 294, 294, 329, 330, 330, 335, 335, 336, 336, 339, 341, 341, 360, 364, 364, 364, 381, 381, 432]}, "(ζ, ζ, 0)": {"ζ = 0": [0, 0, 0, 119, 119, 120, 149, 149, 149, 218, 218, 218, 225, 225, 225, 238, 238, 266, 266, 299, 299, 303, 315, 335, 338, 338, 340, 340, 340, 344, 344, 344, 360, 360, 361, 386, 386, 387, 415], "ζ = 1/2*": [62, 80, 105, 110, 122, 127, 146, 152, 167, 182, 202, 216, 226, 227, 238, 249, 250, 260, 261, 269, 296, 297, 328, 330, 331, 334, 334, 337, 340, 341, 342, 344, 360, 362, 364, 369, 383, 384, 429], "ζ = 1": [96, 96, 97, 97, 128, 144, 161, 161, 174, 184, 184, 193, 206, 237, 251, 251, 257, 257, 259, 261, 294, 294, 329, 330, 330, 335, 335, 336, 336, 339, 341, 341, 360, 364, 364, 364, 381, 381, 432]}, "(ζ, ζ, ζ)": {"ζ = 0": [0, 0, 0, 119, 119, 120, 149, 149, 149, 218, 218, 218, 225, 225, 225, 238, 238, 266, 266, 299, 299, 303, 315, 335, 338, 338, 340, 340, 340, 344, 344, 344, 360, 360, 361, 386, 386, 387, 415], "ζ = 1/4*": [40, 40, 83, 114, 114, 128, 142, 156, 156, 205, 205, 212, 230, 230, 231, 244, 244, 263, 263, 282, 298, 298, 325, 332, 332, 335, 339, 339, 341, 341, 345, 345, 361, 361, 361, 377, 385, 385, 424], "ζ = 1/2": [64, 64, 102, 102, 132, 134, 136, 166, 166, 194, 194, 198, 233, 233, 237, 249, 249, 259, 259, 270, 297, 297, 324, 332, 332, 334, 334, 336, 336, 343, 345, 345, 362, 362, 363, 368, 384, 384, 429]}}, "density_of_states": {"bin_width_cm-1": 25, "percent_of_modes": [0, 1, 2, 3, 7, 5, 6, 4, 5, 9, 9, 6, 0, 25, 10, 5, 0, 2]}, "mean_frequency_cm-1": 263, "mean_frequency_by_element_cm-1": {"Co": 246, "Sn": 151, "S": 285}, "debye_temperature_of_the_mean_frequency_K": 504, "widest_gap_cm-1": 28, "branch_groups": [{"branches": 22, "range_cm-1": [0, 303], "kinetic_energy_percent": {"S": 55, "Co": 33, "Sn": 12}}, {"branches": 10, "range_cm-1": [315, 346], "kinetic_energy_percent": {"S": 64, "Co": 35}}, {"branches": 6, "range_cm-1": [359, 387], "kinetic_energy_percent": {"S": 77, "Co": 19}}, {"branches": 1, "range_cm-1": [415, 432], "kinetic_energy_percent": {"S": 90}}], "zero_point_energy_meV_per_atom": 48.9, "vibrational_free_energy_meV_per_atom": {"50 K": 49, "100 K": 47, "200 K": 36, "298 K": 17, "600 K": -83, "1000 K": -274}, "vibrational_entropy_J_per_K_mol_atoms": {"50 K": 1.3, "100 K": 5.3, "200 K": 15.1, "298 K": 23.2, "600 K": 39.3, "1000 K": 51.7}, "isochoric_heat_capacity_J_per_K_mol_atoms": {"50 K": 3.0, "100 K": 9.6, "200 K": 18.4, "298 K": 21.6, "600 K": 24.0, "1000 K": 24.6}, "isochoric_specific_heat_at_298_K_J_per_g_K": 0.459, "mean_on_site_force_constant_N_per_m": {"Co": 241, "Sn": 219, "S": 168}, "rms_displacement_along_one_axis_at_298_K_Å": {"Co": 0.072, "Sn": 0.077, "S": 0.08}, "rms_displacement_along_one_axis_at_0_K_Å": {"Co": 0.038, "Sn": 0.035, "S": 0.047}}, "ground_state": {"method": "r²SCAN", "program": "dft", "energy_above_hull_meV_per_atom": 48, "magnetic_order": "none"}, "notes_on_the_results": {"notes": ["The optical frequencies at Γ are without the shift of the longitudinal modes, which takes none above the highest.", "The zone's boundary is listed only where a wave doubles the cell. The softest mode there has 40% of its kinetic energy on S, 34% on Co and 26% on Sn, and moves the atoms mostly across the wavevector.", "The remaining notes are on the crystal's structure and ground state.", "At its size, the gap in r²SCAN is typically 20 to 40% too narrow, by our tests, and can be under half the real one."]}, "run_times": {"this_property": ["r²SCAN single point (13 atoms, 6×6×6 k-mesh): 17 s on 4 vCPUs (AMD EPYC).", "r²SCAN single point, 23 runs: from 13 s (13 atoms, 6×6×6 k-mesh) to 43 s (26 atoms, 108 k-points) on 16 vCPUs (AMD EPYC), summing to 12 min.", "r²SCAN DFPT permittivity and Born charges with their ground state (13 atoms, 5×5×5 k-mesh, further k-points of its own for the field's response): 19 s on 16 vCPUs (AMD EPYC).", "phonopy, phonon spectrum and thermal properties from given force constants (13 atoms): 3 s on 4 vCPUs (AMD EPYC).", "phonopy, phonon density of states from given force constants (13 atoms): 2 s on 4 vCPUs (AMD EPYC).", "phonopy, phonon dispersion from given force constants (13 atoms): 1 s on 4 vCPUs (AMD EPYC).", "Together these used 3.3 vCPU-hours."]}}